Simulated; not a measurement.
{"formula": "Yb4As2O", "space_group": "I4/mmm", "property": "Seebeck coefficient against doping and temperature", "of": {"carriers": "electrons"}, "method": {"name": "Boltzmann equation at a constant relaxation time, on HSE06's bands with spin–orbit coupling, as our own script fitted them to its levels and r²SCAN's", "program": "The DFT code and BoltzTraP2 26.3.1", "known_error": "In our tests on five undoped semimetals at 300 K, it had the wrong sign in two, and missed the measured coefficients by 8 to 79 μV/K, while it gave another, Fe₂VAl, a false gap of about 1 eV. In later tests with the DFT code on ScAs and WSi₂, whose bands overlap by over 1 eV, it had the right signs, and missed their small coefficients by up to 7 μV/K. In our tests on 16 doped crystals with gaps under 1 eV in r²SCAN, it missed 66 measured coefficients by 20 μV/K in the median, and nine in ten by under 70."}, "notes": ["BoltzTraP2 interpolated the bands from 219 k-points that symmetry leaves distinct, and misses further points near the edges by about 2 meV.", "The undoped values hang on the gap, and the coefficient above all on the assumption that electrons and holes have the same relaxation time.", "Each mass is that of one parabolic band with as many electrons and the same conductivity or Seebeck coefficient. Those are of the electrons alone, and count the undoped crystal's own among them.", "The values without an axis are for grains of all orientations side by side.", "While one sign of carrier conducts, the coefficient depends on how the relaxation time changes with energy, and not on its length. The second set of values has scattering in proportion to the density of states, which in doped crystals missed measurements by more, nearly always falling short, and sometimes had the wrong sign.", "Doping only moves the Fermi level in the static crystal's bands, which is crude at 10²¹ per cm³. Phonon drag and polarons are left out, and whether the crystal can be so doped or so heated isn't calculated.", "The remaining notes are on the crystal's structure and ground state.", "r²SCAN binds trivalent Yb too weakly, by about 0.6 eV for each Yb atom beyond its usual error, and divalent YbCl₂ by 0.4, in our tests against measurement."], "caution": "Some of these results are doubtful; see the notes after them.", "structure": {"cell": {"a": 4.504, "c": 15.134}, "sites": [["Yb", "4c", 0, 0.5, 0], ["Yb", "4e", 0, 0, 0.1717], ["As", "4e", 0, 0, 0.3644], ["O", "2a", 0, 0, 0]], "relaxed_in": "r²SCAN", "starting_structure": "a calculated one from the Materials Project"}, "values": {"seebeck_coefficient_microvolt_per_K": null}, "ground_state": {"method": "r²SCAN", "program": "dft", "energy_above_hull_meV_per_atom": 22, "magnetic_order": "none"}, "notes_on_the_results": {"notes": ["The fit to HSE06's levels misses by more than our check allows. So the figures are only a guide, and aren't counted as this crystal's values.", "The bands are r²SCAN's, corrected by a fit to HSE06's own levels at 62 k-points. Near the edges the fit misses a point that is left out of it by about 60 meV, on average.", "The bands have next to no gap or overlap, against an overlap of 0.08 eV in r²SCAN with spin–orbit coupling. A narrow gap or an overlap can change much with the method, and these results with it. HSE06 places f bands only roughly, so these results would be unreliable if the narrow f bands of Yb lay near a band edge, which this calculation doesn't tell.", "Within 0.3 eV of their bottom, the conduction bands have minima at the zone-boundary point k = (0, 0, 1) (one valley). Here k is in the reciprocal axes of the conventional cell. Near the valence band's top the fit misses one of HSE06's own levels by 61 meV. Near the conduction band's bottom the fit misses one of HSE06's own levels by 98 meV, so a valley there may be only the fit's, and the electrons' masses and coefficients may be well off. Valleys with a barrier of under 15 meV between them count as one.", "If the real crystal has a gap, even HSE06 may leave it too narrow or closed, since the structure was relaxed without one, which can move the bonds that set it.", "The undoped crystal's own electrons and holes change the coefficient by 10 μV/K or more up to 10¹⁸ per cm³ at 300 K, up to 10¹⁹ at 600 K and up to 10¹⁹ at 900 K, and the second set's often at heavier doping and lower temperature too. Those values hang on the gap, and on giving electrons and holes the same relaxation time.", "A null Seebeck coefficient at one doping is where the Fermi level would lie over 0.5 eV beyond the gap, which wasn't calculated.", "The highest power factor is sought among the dopings of 10¹⁷ to 10²¹ per cm³ that give the coefficient the carriers' own sign, and leave the Fermi level within 0.5 eV of the gap. At 600 K it is still rising at one of those limits. At 300, 600 and 900 K its coefficient is under 100 μV/K in size, so the carriers' own conduction of heat would leave a poor thermoelectric.", "The remaining notes are on the crystal's structure and ground state.", "r²SCAN puts ytterbium's filled 4f states too high, which often closes a gap. In that functional the crystal's electrons nearly fill whole bands, so the real one may well be a semiconductor.", "Spin–orbit coupling takes the ground state's density of states at the Fermi level from 0.14 to 1.02 per eV per atom. So large a change may come from a sharp peak, and is then unreliable."]}, "run_times": {"this_property": ["r²SCAN+SOC single point with band energies, 8 runs (7 atoms, 400 k-points): from 14 s (bands at 4 k-points) to 32 s (bands at 100 k-points) on 16 vCPUs (AMD EPYC), summing to 2.9 min.", "Gaussian-process model of a hybrid's correction to the bands, 5 runs: 2 to 3 s each on 4 vCPUs (AMD EPYC), summing to 14 s.", "HSE06+SOC single point with band energies, 4 runs (7 atoms, 32 k-points, light settings): from 8.1 min (bands at 12 k-points) to 11 min (bands at 18 k-points) on 16 vCPUs (AMD EPYC), summing to 37 min.", "BoltzTraP2, band interpolation and Boltzmann transport (7 atoms, 20 bands, 219 irreducible k-points): 16 s on 4 vCPUs (AMD EPYC).", "BoltzTraP2, band interpolation and search for valleys (7 atoms, 20 bands, 219 irreducible k-points): 7 s on 4 vCPUs (AMD EPYC).", "Together these used 11 vCPU-hours."]}}